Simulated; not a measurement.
{"formula": "Cs2Li4BiAs", "space_group": "Pmm2", "property": "Bader charges", "method": {"name": "r²SCAN+rVV10, with Bader's analysis of the density", "program": "our DFT code", "known_error": "In our tests on over 100 crystals, our DFT code's and VASP's mean charges of an element differed by 0.01 e in the median, and by about 0.3 e at most, in perchlorates, where our DFT code's match a calculation with all the electrons."}, "notes": ["A Bader charge is not an oxidation state: in a salt it's usually smaller, and in an alloy it also counts how the atoms share the space.", "Our own script averages the atoms' charges, and gives any maximum of the density on a bond between two like atoms of a non-metal or metalloid to those atoms.", "The values leave out spin–orbit coupling.", "The remaining notes are on the crystal's structure and ground state.", "The ground state's two gaps alone don't show whether spin–orbit coupling has inverted the bands.", "Without spin–orbit coupling, the gap in r²SCAN+rVV10 of a compound of Pb, Bi or Po can be far wider than the real one, as it is in PbTe and Bi₂Te₃.", "With spin–orbit coupling a gap in r²SCAN+rVV10 is usually too narrow, unless the bands are inverted, so it needn't be nearer the real one than the gap without."], "values": {"mean_charges_e": {"Cs": 0.66, "Li": 0.85, "Bi": -2.33, "As": -2.4}, "mean_basin_volumes_Å3": {"Cs": 44.5, "Li": 4.4, "Bi": 70.1, "As": 60.6}}, "structure": {"cell": {"a": 4.672, "b": 7.29, "c": 6.96}, "sites": [["Cs", "1a", 0, 0, 0], ["Cs", "1d", 0.5, 0.5, 0.194], ["Li", "2g", 0, 0.175, 0.5015], ["Li", "2h", 0.5, 0.2971, 0.6595], ["Bi", "1b", 0, 0.5, 0.7318], ["As", "1c", 0.5, 0, 0.4549]], "relaxed_in": "r²SCAN+rVV10", "starting_structure": "a calculated one from the Open Quantum Materials Database"}, "ground_state": {"method": "r²SCAN+rVV10", "program": "our DFT code", "energy_above_hull_meV_per_atom": 39, "magnetic_order": "none"}, "run_times": {"this_property": ["Our DFT code, r²SCAN+rVV10 single point with Bader charges (8 atoms, 160 k-points): 35 s on 4 vCPUs (Intel Xeon)."]}}